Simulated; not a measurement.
{"formula": "C4H16Mn2N2O14P2", "space_group": "P2_1/c", "property": "electric field gradients and quadrupole couplings", "method": {"name": "r²SCAN+U+rVV10 (U = 1.7 eV on Mn)", "program": "dft", "known_error": "In our tests on 74 crystals, none a known magnet or with a U, 83 quadrupole couplings lay typically 10% from the measured ones, but small ones can be far off, and in four salts with nearly degenerate d orbitals Fe's Mössbauer splittings were mostly 1.6 to 3 times too large."}, "notes": ["The gradients are for atoms at rest. Vzz is the tensor's principal value of largest size. A coupling is the size of eQVzz/h, for the isotope's tabulated quadrupole moment Q (Stone, IAEA, INDC(NDS)-0833, 2021). A site's number counts its element's sites in the structure's order.", "The gradients are those of the magnetic state, whose order, uneven filling of the orbitals or slight distortion can give a site a gradient or an asymmetry that the structure's symmetry forbids. Where it makes a site's atoms differ, the largest is given. An NQR line leaves out the hyperfine field of that order, which would split it.", "Our tests had no ²H, and no ¹⁴N in a molecule. Where water or a CH₃, NH₃ or NH₄ group turns, a measured coupling is an average, and can be far smaller.", "The remaining notes are on the crystal's structure and ground state.", "In our tests on oxides of divalent Mn or Ni, the gap in r²SCAN with a U was mostly too narrow, by up to 1.8 eV.", "r²SCAN+U+rVV10 can choose the wrong magnetic order, or give one to a crystal that really has none."], "caution": "Some of these results are doubtful; see the notes after them.", "structure": {"cell": {"a": 5.314, "b": 8.83, "c": 15.43, "beta": 102.1}, "sites": [["N", "4e", 0.0532, 0.073, 0.1166], ["H", "4e", -0.0007, 0.1839, 0.1022], ["H", "4e", 0.0898, 0.516, 0.3585], ["H", "4e", 0.1638, 0.6217, 0.5573], ["H", "4e", 0.208, 0.079, 0.1705], ["H", "4e", 0.281, 0.0525, 0.0221], ["H", "4e", 0.3392, 0.656, 0.8777], ["H", "4e", 0.4307, 0.1816, 0.4493], ["H", "4e", 0.3661, 0.7325, 0.7922], ["Mn", "4e", 0.2987, 0.5027, 0.1823], ["C", "4e", 0.0948, 0.5566, 0.9865], ["C", "4e", 0.1151, 0.5043, 0.5386], ["P", "4e", 0.1893, 0.2345, 0.3212], ["O", "4e", 0.0398, 0.608, 0.9087], ["O", "4e", 0.098, 0.7032, 0.2068], ["O", "4e", 0.2549, 0.1019, 0.8009], ["O", "4e", 0.2899, 0.5894, 0.0439], ["O", "4e", 0.254, 0.2191, 0.4272], ["O", "4e", 0.3502, 0.1199, 0.2827], ["O", "4e", 0.4712, 0.6965, 0.8484]], "relaxed_in": "r²SCAN+U+rVV10 (U = 1.7 eV on Mn)", "starting_structure": "a measured one from the Crystallography Open Database"}, "values": {"sites": {"N": {"Vzz_1e21_V_per_m2": 2.87, "asymmetry": 0.43, "isotope": "14N", "quadrupole_coupling_size_MHz": 1.42, "highest_NQR_line_MHz": 1.21}, "H1": {"Vzz_1e21_V_per_m2": 2.81, "asymmetry": 0.06, "isotope": "2H", "quadrupole_coupling_size_MHz": 0.194, "highest_NQR_line_MHz": 0.148}, "H2": {"Vzz_1e21_V_per_m2": 2.2, "asymmetry": 0.07, "isotope": "2H", "quadrupole_coupling_size_MHz": 0.152, "highest_NQR_line_MHz": 0.117}, "H3": {"Vzz_1e21_V_per_m2": 2.62, "asymmetry": 0.08, "isotope": "2H", "quadrupole_coupling_size_MHz": 0.181, "highest_NQR_line_MHz": 0.139}, "H4": {"Vzz_1e21_V_per_m2": 2.49, "asymmetry": 0.05, "isotope": "2H", "quadrupole_coupling_size_MHz": 0.172, "highest_NQR_line_MHz": 0.131}, "H5": {"Vzz_1e21_V_per_m2": 2.68, "asymmetry": 0.08, "isotope": "2H", "quadrupole_coupling_size_MHz": 0.185, "highest_NQR_line_MHz": 0.142}, "H6": {"Vzz_1e21_V_per_m2": 3.59, "asymmetry": 0.11, "isotope": "2H", "quadrupole_coupling_size_MHz": 0.248, "highest_NQR_line_MHz": 0.193}, "H7": {"Vzz_1e21_V_per_m2": 3.19, "asymmetry": 0.11, "isotope": "2H", "quadrupole_coupling_size_MHz": 0.22, "highest_NQR_line_MHz": 0.171}, "H8": {"Vzz_1e21_V_per_m2": 3.42, "asymmetry": 0.09, "isotope": "2H", "quadrupole_coupling_size_MHz": 0.237, "highest_NQR_line_MHz": 0.183}, "Mn": {"Vzz_1e21_V_per_m2": 1.5, "asymmetry": 0.52, "Vzz_axis": "at 43° to its shortest bond (to O)", "isotope": "55Mn", "quadrupole_coupling_size_MHz": 12.0, "highest_NQR_line_MHz": 3.43}, "C1": {"Vzz_1e21_V_per_m2": 3.91, "asymmetry": 0.34}, "C2": {"Vzz_1e21_V_per_m2": 3.45, "asymmetry": 0.41}, "P": {"Vzz_1e21_V_per_m2": 3.66, "asymmetry": 0.15}, "O1": {"Vzz_1e21_V_per_m2": -11.1, "asymmetry": 0.73, "isotope": "17O", "quadrupole_coupling_size_MHz": 6.86, "highest_NQR_line_MHz": 1.9}, "O2": {"Vzz_1e21_V_per_m2": 8.6, "asymmetry": 0.19, "isotope": "17O", "quadrupole_coupling_size_MHz": 5.32, "highest_NQR_line_MHz": 1.59}, "O3": {"Vzz_1e21_V_per_m2": 8.51, "asymmetry": 0.35, "isotope": "17O", "quadrupole_coupling_size_MHz": 5.27, "highest_NQR_line_MHz": 1.54}, "O4": {"Vzz_1e21_V_per_m2": -11.5, "asymmetry": 0.61, "isotope": "17O", "quadrupole_coupling_size_MHz": 7.11, "highest_NQR_line_MHz": 2.01}, "O5": {"Vzz_1e21_V_per_m2": 11.8, "asymmetry": 0.88, "isotope": "17O", "quadrupole_coupling_size_MHz": 7.31, "highest_NQR_line_MHz": 1.97}, "O6": {"Vzz_1e21_V_per_m2": 9.09, "asymmetry": 0.37, "isotope": "17O", "quadrupole_coupling_size_MHz": 5.63, "highest_NQR_line_MHz": 1.65}, "O7": {"Vzz_1e21_V_per_m2": -12.3, "asymmetry": 0.82, "isotope": "17O", "quadrupole_coupling_size_MHz": 7.62, "highest_NQR_line_MHz": 2.07}}}, "ground_state": {"method": "r²SCAN+U+rVV10", "program": "dft", "energy_above_hull_meV_per_atom": 56, "magnetic_order": "antiferromagnetic"}, "notes_on_the_results": {"notes": ["By Löwdin's projections, Mn's d orbitals hold 5.20 electrons, and dxy + dx²−y² − (dxz + dyz)/2 − dz² is +0.01, with z along the axis of Vzz. These counts move charge from anions to cations, so they compare only between sites with like neighbours, and to about 0.03 electron. A positive imbalance makes Vzz more positive, but uneven p orbitals, which aren't counted, often outweigh it.", "Where the asymmetry is near 1, Vzz's sign and axis say little."]}, "run_times": {"this_property": ["r²SCAN+U+rVV10 single point with electric field gradients (160 atoms, 36 k-points, spin-polarised): 7.5 min on 16 vCPUs (AMD EPYC).", "r²SCAN+U+rVV10 single point (160 atoms, 36 k-points, spin-polarised): 5.8 min on 32 vCPUs (AMD EPYC).", "Together these used 5.1 vCPU-hours."]}}